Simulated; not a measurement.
{"formula": "Ge3Si13", "space_group": "P1", "property": "point defect", "of": {"defect": "In on Ge's site", "site": ["Ge", "1a", 0.5001, 0.8155, 0.062]}, "method": {"name": "DD-RSH-CAM supercell at one k-point, with the atoms held where r²SCAN left them after a search in PBEsol, and corrected for its size", "program": "VASP 6.6.1, with our DFT code for the band gap and the permittivities, and pydefect 0.10.1 for the correction", "known_error": "Four deep acceptors' levels were 0.4 to 1.2 eV deeper than measured."}, "notes": ["Only the nearest neighbours are listed, so longer bonds may be left out."], "caution": "Some of these results are doubtful; see the notes after them.", "values": {"host_band_gap_eV": 1.04, "stable_charges": [0, -1], "transition_levels": [{"charges": "0/-1", "above_valence_band_eV": null, "below_conduction_band_eV": null}]}, "structure": {"cell": {"a": 6.714, "b": 10.254, "c": 10.255, "alpha": 81.78, "beta": 70.9, "gamma": 83.74}, "sites": [["Ge", "1a", 0, 0, 0], ["Ge", "1a", 0.0008, 0.3736, 0.8759], ["Ge", "1a", 0.3724, 0.6059, 0.046], ["Ge", "1a", 0.5001, 0.8155, 0.062], ["Ge", "1a", 0.8728, 0.6735, 0.3581], ["Ge", "1a", 0.8739, 0.5506, 0.7305], ["Si", "1a", 0.0004, 0.2499, 0.2506], ["Si", "1a", -0.0003, 0.8787, 0.3754], ["Si", "1a", 0.0002, 0.755, 0.7478], ["Si", "1a", 0.0025, 0.498, 0.4966], ["Si", "1a", 0.3723, 0.8614, 0.2995], ["Si", "1a", 0.3725, 0.7369, 0.6708], ["Si", "1a", 0.3736, 0.1109, 0.5464], ["Si", "1a", 0.3746, 0.2329, 0.1717], ["Si", "1a", 0.3747, 0.4839, 0.4215], ["Si", "1a", 0.378, 0.9884, 0.9176], ["Si", "1a", 0.3794, 0.3597, 0.7941], ["Si", "1a", 0.4931, 0.6882, 0.4384], ["Si", "1a", 0.4962, 0.5636, 0.8082], ["Si", "1a", 0.499, 0.0631, 0.3134], ["Si", "1a", 0.5004, 0.1896, 0.9363], ["Si", "1a", 0.5008, 0.3127, 0.5613], ["Si", "1a", 0.5001, 0.4338, 0.1894], ["Si", "1a", 0.5002, 0.9393, 0.6854], ["Si", "1a", 0.8718, 0.1713, 0.857], ["Si", "1a", 0.8725, 0.0487, 0.2369], ["Si", "1a", 0.8722, 0.4203, 0.1126], ["Si", "1a", 0.8748, 0.2968, 0.4835], ["Si", "1a", 0.8739, 0.9249, 0.6084], ["Si", "1a", 0.8776, 0.7947, 0.982], ["Si", "1a", 0.9948, 0.6234, 0.1228], ["Si", "1a", 0.9994, 0.1264, 0.6239]], "relaxed_in": "r²SCAN", "starting_structure": "a calculated one from the Open Quantum Materials Database"}, "ground_state": {"method": "r²SCAN", "program": "our DFT code", "energy_above_hull_meV_per_atom": 5, "magnetic_order": "none"}, "notes_on_the_results": {"notes": ["Charges from +3 to −1 were calculated, in a supercell of 64 atoms whose images lie 10.3 Å apart. There, at one mean-value k-point, away from Γ, VASP relaxed 18 defect structures with PBEsol, and then, with r²SCAN, the best at each charge that the defect held. A relaxation stops, often at its first step in the second functional, once it is predicted to gain under 4 meV more in the first or 8 meV in the second, and that gain is counted. One that runs out of steps may have up to 50 meV left. The size correction (after Kumagai and Oba) uses a static permittivity of 12.2. Of three sites it is on the one that is lowest at a charge of −1, by 0.04 and 0.11 eV in PBEsol. Its other charges were started only there, and on another site its levels may differ. Of the six sites that Ge has, only three were calculated.", "VASP then ran DD-RSH-CAM on three of the defect's structures and on the perfect cell, with the atoms held. Those are the states that were stable in r²SCAN or might become so, and the hybrid hasn't tested any other charge. The valence-band top is the perfect cell's highest level, moved by r²SCAN's step from its k-point to the true top, and the gap of 1.0 eV is DD-RSH-CAM's by our DFT code. DD-RSH-CAM's share of exact exchange falls from 100% at short range to 8% at long range, which is the inverse of the crystal's electronic permittivity, and is half way between at 0.4 Å.", "A carrier is widely spread in the hybrid. In so small a cell its exchange with itself and the size correction then make its level too deep, so that isn't settled. In our tests such acceptors came out 0.15 to 0.35 eV deeper than measured.", "As the Fermi level rises through the gap, the defect's charge goes from 0 to −1. (0/−1) isn't settled, and came out 0.25 eV above the valence-band top and 0.79 eV below the conduction-band bottom. No positive state was found to be stable in the gap (though the crossing (+1/0) lies only 0.02 eV inside the valence band).", "Counting from the valence-band top, the study from r²SCAN's energies, in HSE06's gap of 1.1 eV, has (0/−1) at 0.08 eV. That puts (0/−1) 1.03 eV below HSE06's conduction-band bottom.", "At a charge of −1, it has 3 Si at 2.53 Å and 1 Ge at 2.56 Å, where Ge had 3 Si at 2.40 Å and 1 Ge at 2.45 Å. At a charge of 0, with one unpaired electron and 38% of the atoms' spin on one Ge, one In and one Si, it has 3 Si at 2.52 to 2.58 Å and 1 Ge at 2.59 Å, where Ge had 3 Si at 2.40 Å and 1 Ge at 2.45 Å.", "At a charge of 0 a carrier has a wide orbital, which in so small a cell gains up to 0.14 eV too much by exchange with itself, so it may be bound that much less.", "The remaining notes are on the crystal's structure and ground state.", "At its size, the gap in r²SCAN is typically 20 to 40% too narrow, by our tests, and can be under half the real one."]}, "run_times": {"this_property": ["Our DFT code, r²SCAN DFPT permittivity and Born charges with their ground state (32 atoms, 40 k-points, 105-point k-mesh for the density and further k-points of its own for the field's response): 8.8 min on 16 vCPUs (AMD EPYC).", "Our DFT code, RPA@r²SCAN dielectric matrix at one q-point with its ground state (32 atoms, 2 k-points, 2,749 empty bands, 100 eV screening cutoff): 3.1 min on 16 vCPUs (AMD EPYC).", "Our DFT code, DD-RSH-CAM single point (32 atoms, 18 k-points): 4.4 min on 32 vCPUs (Intel Xeon).", "Our DFT code, DD-RSH-CAM's screened stand-in single point with band energies (32 atoms, 18 k-points, bands at 7 k-points): 7.2 min on 32 vCPUs (AMD EPYC).", "Our DFT code, r²SCAN single point (32 atoms, 18 k-points): 2.0 min on 4 vCPUs (AMD EPYC 7R43).", "Our DFT code, HSE06 single point with band energies (32 atoms, 18 k-points, bands at 7 k-points): 9.7 min on 32 vCPUs (AMD EPYC).", "Our DFT code, r²SCAN single point with band energies (32 atoms, 40 k-points, bands at 4 k-points): 44 s on 4 vCPUs (AMD EPYC 9R45).", "Our DFT code, r²SCAN DFPT Γ-point phonons, permittivity and Born charges with their ground state (32 atoms, 40 k-points, 105-point k-mesh for the density and further k-points of its own for the field's response): 8.2 min on 16 vCPUs (AMD EPYC).", "pydefect, finite-size charge corrections, 25 runs: 2 to 6 s each on 4 vCPUs, summing to 57 s.", "Its runs, timed or not, include those on the perfect crystal, and the semilocal search for the defect's structures."]}}